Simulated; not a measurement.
{"formula": "Sc3Al2B2", "space_group": "Cmmm", "property": "plasma frequency and Fermi velocity", "method": {"name": "r²SCAN", "program": "The DFT code and BoltzTraP2 26.3.1", "known_error": "In our tests on 28 metals, its plasma frequencies missed the measured ones by 13% in the median and were mostly too high, most of all in the magnets Fe and FeSn, at 1.7 and 2.6 times the measured."}, "notes": ["BoltzTraP2 interpolated the bands from 1258 irreducible k-points. The sums over the Fermi surface are at 300 K, without spin–orbit coupling. The plasma frequency is Drude's, unscreened. All electrons are taken to have one mean free path λ, which isn't calculated. Correlations that make electrons heavier are left out.", "These are the figures of the magnetic order that is given, and can change much with that order."], "caution": "The crystal's structure or ground state is in some doubt; see the notes after the results.", "values": {"plasma_frequency_eV": 2.8, "rms_fermi_velocity_1e5_m_per_s": 3.86, "resistivity_times_mean_free_path_1e-16_ohm_m2": 26.8, "lowest_plasma_frequency_eV": 1.48, "highest_plasma_frequency_eV": 3.76, "resistivity_times_mean_free_path_along_best_axis_1e-16_ohm_m2": 16.6, "resistivity_times_mean_free_path_along_worst_axis_1e-16_ohm_m2": 73.4}, "structure": {"cell": {"a": 3.188, "b": 18.374, "c": 3.61}, "sites": [["Sc", "2a", 0, 0, 0], ["Sc", "4i", 0, 0.1803, 0], ["Al", "4j", 0, 0.4067, 0.5], ["B", "4j", 0, 0.2734, 0.5]], "relaxed_in": "r²SCAN", "starting_structure": "a calculated one, made by putting other elements into a structure from the Materials Project or the Crystallography Open Database and relaxing it with the learned potential PET-OMat"}, "ground_state": {"method": "r²SCAN", "program": "dft", "energy_above_hull_meV_per_atom": 25, "magnetic_order": "antiferromagnetic"}, "notes_on_the_results": {"notes": ["The plasma frequency is 3.76 eV along a, 2.68 along c and 1.48 along b, with a root mean square of 2.80. On their own k-mesh, these sums have 0.30 states per eV and atom at the Fermi level.", "The resistivity times λ is 16.6 × 10⁻¹⁶ Ω m² along a, 26.3 along c and 73.4 along b, with a harmonic mean of 26.8.", "The remaining notes are on the crystal's structure and ground state.", "Only some starts reach its moments, and DFT often gives such a metal moments that the real one lacks, so this one's may not be real."]}, "run_times": {"this_property": ["r²SCAN single point with band energies, 8 runs (14 atoms, 400 k-points, spin-polarised): from 15 s (bands at 76 k-points) to 45 s (bands at 181 k-points) on 16 vCPUs (AMD EPYC), summing to 3.9 min.", "BoltzTraP2, band interpolation and Boltzmann transport, 4 runs (14 atoms, 14 bands): from 4 s (483 irreducible k-points) to 12 s (1,258 irreducible k-points) on 4 vCPUs (AMD EPYC), summing to 26 s.", "Together these used 65 vCPU-minutes."]}}